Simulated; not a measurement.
{"formula": "Na2MgIrO4", "space_group": "P2/m", "property": "plasma frequency and Fermi velocity", "method": {"name": "r²SCAN", "program": "The DFT code and BoltzTraP2 26.3.1", "known_error": "In our tests on 28 metals, its plasma frequencies missed the measured ones by 13% in the median and were mostly too high, most of all in the magnets Fe and FeSn, at 1.7 and 2.6 times the measured."}, "notes": ["BoltzTraP2 interpolated the bands from 4862 irreducible k-points. The sums over the Fermi surface are at 300 K, without spin–orbit coupling. The plasma frequency is Drude's, unscreened. All electrons are taken to have one mean free path λ, which isn't calculated. Correlations that make electrons heavier are left out.", "These are the figures of the magnetic order that is given, and can change much with that order.", "The remaining notes are on the crystal's structure and ground state.", "Without a U, r²SCAN can turn an insulating oxide or halide with moments into a metal.", "The magnetic orders were compared without spin–orbit coupling, which is strong on Ir, and can change which is lowest.", "r²SCAN can give a metal moments that are too large, or that the real one lacks, and can choose the wrong order."], "caution": "Some of these results are doubtful; see the notes after them.", "structure": {"cell": {"a": 5.238, "b": 3.135, "c": 5.539, "beta": 109.01}, "sites": [["Na", "1a", 0, 0, 0], ["Na", "1e", 0.5, 0.5, 0], ["Mg", "1f", 0, 0.5, 0.5], ["Ir", "1g", 0.5, 0, 0.5], ["O", "2m", 0.242, 0, 0.704], ["O", "2n", 0.2786, 0.5, 0.3006]], "relaxed_in": "r²SCAN", "starting_structure": "a calculated one from the Alexandria database"}, "values": {"plasma_frequency_eV": 0.76, "rms_fermi_velocity_1e5_m_per_s": 0.98, "resistivity_times_mean_free_path_1e-16_ohm_m2": 95.0, "lowest_plasma_frequency_eV": 0.39, "highest_plasma_frequency_eV": 0.98, "resistivity_times_mean_free_path_along_best_axis_1e-16_ohm_m2": 65.9, "resistivity_times_mean_free_path_along_worst_axis_1e-16_ohm_m2": 309, "spin_polarisation_of_current_percent": -100}, "ground_state": {"method": "r²SCAN", "program": "dft", "energy_above_hull_meV_per_atom": 6, "magnetic_order": "ferromagnetic", "kind_of_order_is_decided_in_this_method": false}, "notes_on_the_results": {"notes": ["The plasma frequency is 0.98 eV at 10° from a, 0.80 along b and 0.39 at 10° from the normal to the ab plane, with a root mean square of 0.76.", "The resistivity times λ is 65.9 × 10⁻¹⁶ Ω m² at 9° from a, 75.9 along b and 309 at 9° from the normal to the ab plane, with a harmonic mean of 95.0.", "The mean plasma frequency is 0.02 eV for the majority spin and 0.76 eV for the minority spin, which add in squares. In these sums the two spins have 0.00 and 0.25 states per eV and atom. With one relaxation time, the current's spin polarisation is 100%, in favour of the minority spin.", "In this method it has few carriers, whose number rests on a slight overlap of the bands, so these figures are only rough.", "The remaining notes are on the crystal's structure and ground state.", "The magnetic order is undecided, since the lowest states are too close to rank with confidence.", "Spin–orbit coupling takes the ground state's density of states at the Fermi level from 0.29 to 0.05 per eV per atom."]}, "run_times": {"this_property": ["r²SCAN single point with band energies, 11 runs (8 atoms, 1,024 k-points, spin-polarised): from 24 s to 44 s (both of those: bands at 844 k-points) on 16 vCPUs (Intel Xeon), summing to 6.1 min.", "BoltzTraP2, band interpolation and Boltzmann transport, 3 runs (8 atoms, 3 bands): from 3 s (241 irreducible k-points) to 11 s (1,688 irreducible k-points) on 4 vCPUs (AMD EPYC), summing to 17 s.", "BoltzTraP2, band interpolation and Boltzmann transport (8 atoms, 3 bands, 4,862 irreducible k-points): 51 s on 32 vCPUs (Intel Xeon).", "Together these used 2.1 vCPU-hours."]}}